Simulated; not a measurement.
{"formula": "Ni3RuGa4", "space_group": "P4/mmm", "property": "electric field gradients and quadrupole couplings", "method": {"name": "r²SCAN", "program": "our DFT code", "known_error": "In our tests on 74 crystals, 83 quadrupole couplings of various elements lay typically 10% from the measured ones, and within 25% four times in five, though small ones can be far off."}, "notes": ["The gradients are for atoms at rest. Vzz is the tensor's principal value of largest size. A coupling is the size of eQVzz/h, for the isotope's tabulated quadrupole moment Q (Stone, IAEA, INDC(NDS)-0833, 2021). A site's number counts its element's sites in the structure's order."], "caution": "Some of these results are doubtful; see the notes after them.", "structure": {"cell": {"a": 2.995, "c": 11.033}, "sites": [["Ni", "1a", 0, 0, 0], ["Ni", "2g", 0, 0, 0.2407], ["Ru", "1b", 0, 0, 0.5], ["Ga", "2h", 0.5, 0.5, 0.122], ["Ga", "2h", 0.5, 0.5, 0.3695]], "relaxed_in": "r²SCAN", "starting_structure": "a calculated one from the Alexandria database"}, "values": {"sites": {"Ni1": {"Vzz_1e21_V_per_m2": -0.09, "asymmetry": 0.0, "isotope": "61Ni", "quadrupole_coupling_size_MHz": 0.348, "highest_NQR_line_MHz": 0.174}, "Ni2": {"Vzz_1e21_V_per_m2": -1.82, "asymmetry": 0.0, "isotope": "61Ni", "quadrupole_coupling_size_MHz": 7.11, "highest_NQR_line_MHz": 3.56}, "Ru": {"Vzz_1e21_V_per_m2": 3.52, "asymmetry": 0.0, "isotope": "101Ru", "quadrupole_coupling_size_MHz": 39.2, "highest_NQR_line_MHz": 11.8}, "Ga1": {"Vzz_1e21_V_per_m2": 0.6, "asymmetry": 0.0, "Vzz_axis": "along c (towards a neighbouring Ga)", "isotope": "69Ga", "quadrupole_coupling_size_MHz": 2.46, "highest_NQR_line_MHz": 1.23}, "Ga2": {"Vzz_1e21_V_per_m2": 0.92, "asymmetry": 0.0, "Vzz_axis": "along c (towards a neighbouring Ga)", "isotope": "69Ga", "quadrupole_coupling_size_MHz": 3.8, "highest_NQR_line_MHz": 1.9}}}, "ground_state": {"method": "r²SCAN", "program": "our DFT code", "energy_above_hull_meV_per_atom": 44, "magnetic_order": "none"}, "notes_on_the_results": {"notes": ["At Ga1, a coarser mesh of k-points changes the gradient by 8%.", "By Löwdin's projections, Ga1's p orbital along the axis of Vzz holds 0.80 electrons, and the two across it 0.84 each on average; Ga2's p orbital along the axis of Vzz holds 0.75 electrons, and the two across it 0.77 each on average. These counts move charge from anions to cations, so they compare only between sites with like neighbours, and to about 0.03 electron. In our tests an imbalance of under 0.2 electron followed the gradient poorly.", "The gradient at Ni1 and Ni2 is less sure than the known error says. In our repeats of gradients over 0.3 × 10²¹ V/m² that passed our other checks, our DFT code's and VASP's sizes differed by over a quarter at 17 of 48 sites of Ni and 12 of 44 of Ir, against 4% of all others.", "At Ni1, Ni2 and Ru, a coarser mesh of k-points may change the gradient by up to a quarter, or by 0.04 × 10²¹ V/m² where it is small."]}, "run_times": {"this_property": ["Our DFT code, r²SCAN single point with electric field gradients (8 atoms, 3,920 k-points): 17 s on 16 vCPUs (AMD EPYC).", "Our DFT code, r²SCAN single point with electric field gradients (8 atoms, 1,800 k-points): 27 s on 4 vCPUs (AMD EPYC).", "Our DFT code, r²SCAN single point (8 atoms, 864 k-points): 27 s on 4 vCPUs (AMD EPYC).", "Together these used 8.1 vCPU-minutes."]}}